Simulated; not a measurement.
{"material": "amorphous SiO₂/largely crystalline HfO₂ with an oxide layer of 50% Lu and 50% Nb", "family": "dipole layers between amorphous silica and largely crystalline hafnia", "design": {"dopant": "Nb", "codopant": "Lu", "share": 50}, "added_cations_1e14_per_cm2": {"Lu": 3.63, "Nb": 3.63}, "method": "Learned potentials made this structure. NEP89 quenched the two films, and PET-MAD relaxed them, and then, with every mass set to 25 u, melted the middle of the stack at 5000 K, held it at 3200 K for 4.5 ps, cooled it to 1400 K in 9 ps and then to 100 K, and relaxed it. r²SCAN at 500 eV (PAW, Γ point, dipole correction) then relaxed it for up to 12 steps, towards 0.12 eV/Å. Atoms tagged 0 stayed where the potentials put them, and those tagged 2 moved as one body. The undoped stacks' and crystalline oxides' values were calculated beforehand in the DFT code, with the same PAW files. A threshold shift is the vacuum step of a blank, which is the same stack with a layer of HfO₂, less this stack's.", "check_against_measurements": "This method missed its check: for six elements, differences between mean shifts were 0.32 V off, where 0.25 was allowed and predicting no change gives 0.44. That supports a large change's direction, and not its size. The other quantities are unchecked. No measured shift was compared for Lu. No measured shift was compared for Nb.", "limits": "There is no silicon channel, gate metal or fixed charge, and the layer was put at the interface by hand. The potentials have no explicit long-range electrostatics. PET-MAD's energies favour large dipoles more than r²SCAN's do, so it probably exaggerates differences between layers. The slab's free faces can set its gap. The melt's height is fixed by an assumed volume for each oxide, which the added thickness mostly repeats.", "note": "This is one small glass. Its step scatters from glass to glass by 0.6 to 1.2 V, depending on the layer, so only the mean of many is a prediction. A state's shares are as the DFT code divides it among the atoms, and another division would give other shares.", "zero_of_the_shifts": "The blank only adds HfO₂ to HfO₂, which should shift nothing, yet its vacuum step lies 0.26 ± 0.05 V from that of the stack with no layer, for an unknown cause. So the zero of these shifts is unsure by about that much, and those from the blank were mostly more negative than the measured ones.", "threshold_shift_of_all_cells_V": {"mean": 0.104, "standard_error": 0.074, "cells": 128, "mean_from_the_stack_with_no_layer": 0.369}, "r2SCAN": {"vacuum_step_hafnia_less_silica_eV": -1.304, "slab_gap_eV": 3.037, "highest_filled_state_shares": {"O": 0.9, "Si": 0.03, "Hf": 0.0, "Nb": 0.0, "Lu": 0.07}, "lowest_empty_state_shares": {"O": 0.35, "Si": 0.0, "Hf": 0.04, "Nb": 0.61, "Lu": 0.0}, "threshold_shift_V": -0.376, "largest_force_left_eV_per_angstrom": 0.072, "dopants": {"Lu": {"effective_coordination_number": 4.07, "oxygen_bond_angstrom": 2.137, "share_of_its_oxygens_on_Si": 0.53, "share_of_its_oxygens_on_Hf": 0.35}, "Nb": {"effective_coordination_number": 4.46, "oxygen_bond_angstrom": 1.908, "share_of_its_oxygens_on_Si": 0.18, "share_of_its_oxygens_on_Hf": 0.65}}, "Si_O_Si_bridges": 42, "oxygens_on_one_Si": 12, "O_O_bonds": 0}, "structure_from_the_learned_potentials": {"cell_angstrom": [10.5, 10.5, 30.0], "elements": "O O Si O O Si O Si Si O O O Si O O O O O O O O O O Si O O O O O Si Si O Si Si O O O O Si O O O O Si Si O Si Si Si O O Si Si O Si O O O Si O O O Si O Si O O Si O O O Si O O Hf O O O Hf O Hf O O O O O O Hf O O Hf O O O O O Hf O Hf O Hf O Hf O Hf Hf O Hf Hf Hf O Hf O O Hf O O Hf O Hf O Hf O O O O O O O O Hf Hf O Hf O O O O Hf O Hf O O O O O Nb O O O O O O O O O O Lu O Lu O O Nb Lu Nb Nb O Lu", "tags": "101110010000011110111100011001100101111000100010100000101101001000011010121221211211122112111121122211222212222121212122112212211112111222211212111111111111111111111111", "positions_angstrom": [[6.536, 7.138, 11.356], [4.267, 9.809, 9.042], [2.351, 2.621, 10.857], [8.95, 10.403, 16.05], [1.054, 2.7, 11.951], [1.011, 0.326, 6.995], [6.202, 9.382, 7.122], [7.283, 0.406, 12.241], [4.406, 6.244, 7.464], [1.91, 1.123, 5.894], [3.037, 5.492, 7.855], [6.726, 3.792, 5.434], [10.164, 8.204, 6.882], [1.163, 6.539, 10.285], [7.966, 0.187, 13.699], [0.108, 4.22, 13.689], [8.977, 4.207, 11.08], [7.624, 4.59, 7.852], [2.182, 9.009, 10.534], [3.518, 0.011, 14.003], [3.604, 3.032, 11.706], [2.546, 1.096, 10.327], [8.337, 10.475, 8.113], [10.288, 6.881, 9.424], [7.386, 8.302, 9.161], [1.898, 3.737, 9.664], [7.792, 9.542, 11.413], [5.408, 3.419, 7.716], [9.9, 5.67, 8.418], [1.669, 7.712, 14.232], [4.333, 9.166, 14.27], [10.489, 1.35, 7.701], [3.357, 1.663, 6.42], [2.242, 7.529, 11.159], [8.288, 2.269, 6.781], [2.044, 2.549, 14.616], [3.764, 6.994, 11.137], [10.129, 1.644, 14.208], [7.712, 8.076, 10.719], [9.252, 4.658, 5.93], [2.946, 2.609, 7.702], [0.332, 9.541, 6.269], [5.678, 4.122, 16.997], [2.288, 4.052, 8.03], [7.985, 3.82, 6.462], [8.599, 2.178, 9.416], [8.003, 3.023, 10.651], [4.647, 9.438, 7.501], [2.757, 10.19, 9.577], [0.233, 6.815, 6.248], [1.908, 10.267, 8.22], [6.268, 4.406, 8.706], [8.918, 1.454, 8.019], [4.84, 5.424, 6.098], [0.732, 2.745, 13.701], [10.433, 8.205, 8.497], [3.224, 7.968, 14.573], [6.587, 3.728, 10.128], [7.622, 9.087, 7.776], [9.17, 7.202, 10.613], [4.16, 0.255, 6.648], [5.475, 5.844, 8.672], [8.79, 0.967, 14.834], [4.175, 7.852, 7.254], [10.364, 5.351, 6.886], [8.543, 8.26, 6.723], [1.026, 4.237, 7.029], [5.092, 7.138, 12.144], [4.932, 5.883, 13.174], [4.233, 2.712, 5.504], [7.888, 1.858, 11.756], [5.255, 3.833, 6.12], [1.866, 8.184, 17.101], [6.754, 0.805, 24.505], [7.166, 2.562, 20.521], [6.757, 4.305, 24.515], [1.503, 0.803, 24.506], [0.265, 2.489, 18.893], [2.798, 9.546, 24.137], [5.683, 1.169, 17.083], [7.035, 6.13, 20.501], [9.524, 2.553, 22.746], [5.694, 4.38, 20.934], [3.011, 4.215, 20.664], [5.736, 2.681, 19.085], [9.196, 7.805, 24.558], [6.802, 6.052, 22.554], [4.407, 4.332, 19.19], [5.868, 5.808, 18.842], [6.799, 9.555, 22.548], [1.907, 6.1, 20.384], [0.46, 0.882, 20.918], [5.647, 9.728, 18.799], [5.763, 7.758, 20.933], [6.803, 2.562, 22.552], [2.895, 7.841, 20.392], [9.836, 4.481, 18.803], [1.551, 6.049, 22.554], [2.801, 2.549, 24.139], [6.755, 7.806, 24.507], [6.887, 9.458, 20.423], [8.252, 0.835, 20.778], [8.05, 9.552, 24.132], [4.271, 9.548, 22.746], [0.137, 0.803, 23.032], [8.051, 2.551, 24.136], [2.915, 0.608, 20.053], [8.051, 6.052, 24.139], [2.8, 6.047, 24.141], [0.136, 7.802, 23.033], [3.944, 7.799, 24.564], [4.657, 0.933, 19.037], [3.949, 4.298, 24.566], [5.456, 9.263, 15.402], [5.385, 7.8, 23.036], [0.388, 7.762, 20.909], [4.273, 6.05, 22.753], [9.613, 0.73, 19.299], [1.503, 7.799, 24.509], [0.14, 4.302, 23.036], [8.083, 1.944, 18.474], [1.807, 9.43, 20.506], [9.196, 0.8, 24.557], [9.522, 9.553, 22.74], [3.036, 5.713, 18.619], [3.944, 0.794, 24.559], [1.553, 2.559, 22.552], [0.392, 9.58, 19.048], [0.477, 4.321, 20.698], [5.629, 0.807, 20.855], [1.823, 6.098, 16.923], [5.39, 4.302, 23.04], [8.463, 6.167, 18.839], [1.735, 2.57, 20.353], [9.72, 8.098, 17.151], [4.276, 2.552, 22.752], [1.549, 9.55, 22.55], [9.199, 4.3, 24.56], [5.385, 0.8, 23.034], [8.29, 4.162, 20.303], [9.596, 7.897, 19.195], [1.506, 4.302, 24.514], [1.519, 7.345, 12.608], [9.524, 6.052, 22.75], [1.141, 6.467, 15.077], [8.284, 4.257, 17.325], [0.487, 9.303, 16.514], [7.81, 2.14, 15.5], [5.148, 3.27, 14.472], [7.041, 7.605, 17.217], [5.726, 0.643, 12.299], [0.936, 0.593, 16.965], [0.509, 6.254, 18.833], [8.21, 7.843, 20.691], [8.322, 9.619, 18.872], [3.156, 2.649, 18.505], [6.618, 5.801, 15.384], [0.224, 4.823, 11.78], [0.756, 9.011, 14.637], [6.878, 9.635, 16.834], [0.726, 4.37, 17.163], [3.456, 5.28, 15.934], [6.909, 2.608, 17.072], [1.719, 2.515, 16.782], [7.033, 5.811, 17.275], [4.973, 5.008, 14.884], [5.012, 8.546, 12.888], [4.292, 1.765, 13.253]]}, "structure_after_r2SCAN": {"cell_angstrom": [10.5, 10.5, 30.0], "elements": "O O Si O O Si O Si Si O O O Si O O O O O O O O O O Si O O O O O Si Si O Si Si O O O O Si O O O O Si Si O Si Si Si O O Si Si O Si O O O Si O O O Si O Si O O Si O O O Si O O Hf O O O Hf O Hf O O O O O O Hf O O Hf O O O O O Hf O Hf O Hf O Hf O Hf Hf O Hf Hf Hf O Hf O O Hf O O Hf O Hf O Hf O O O O O O O O Hf Hf O Hf O O O O Hf O Hf O O O O O Nb O O O O O O O O O O Lu O Lu O O Nb Lu Nb Nb O Lu", "tags": "101110010000011110111100011001100101111000100010100000101101001000011010121221211211122112111121122211222212222121212122112212211112111222211212111111111111111111111111", "positions_angstrom": [[6.627, 7.067, 11.281], [4.267, 9.809, 9.042], [2.407, 2.665, 10.795], [9.25, 10.3, 15.784], [1.128, 2.818, 11.877], [1.011, 0.326, 6.995], [6.202, 9.382, 7.122], [7.28, 0.391, 12.172], [4.406, 6.244, 7.464], [1.91, 1.123, 5.894], [3.037, 5.492, 7.855], [6.726, 3.792, 5.434], [10.164, 8.204, 6.882], [1.216, 6.537, 10.18], [7.902, 0.18, 13.673], [0.107, 4.029, 13.781], [9.018, 4.189, 11.133], [7.624, 4.59, 7.852], [2.219, 8.999, 10.535], [3.784, -0.063, 14.145], [3.695, 3.025, 11.616], [2.531, 1.097, 10.337], [8.337, 10.475, 8.113], [10.288, 6.881, 9.424], [7.386, 8.302, 9.161], [1.943, 3.758, 9.631], [7.856, 9.531, 11.391], [5.408, 3.419, 7.716], [9.9, 5.67, 8.418], [1.842, 7.638, 14.077], [4.542, 9.035, 14.224], [10.489, 1.35, 7.701], [3.357, 1.663, 6.42], [2.299, 7.48, 11.058], [8.288, 2.269, 6.781], [2.214, 2.441, 14.413], [3.834, 6.986, 11.096], [10.356, 1.358, 13.808], [7.758, 8.071, 10.7], [9.252, 4.658, 5.93], [2.946, 2.609, 7.702], [0.332, 9.541, 6.269], [6.124, 4.129, 16.75], [2.288, 4.052, 8.03], [7.985, 3.82, 6.462], [8.599, 2.178, 9.416], [8.025, 3.028, 10.656], [4.647, 9.438, 7.501], [2.762, 10.199, 9.575], [0.233, 6.815, 6.248], [1.908, 10.267, 8.22], [6.268, 4.406, 8.706], [8.918, 1.454, 8.019], [4.84, 5.424, 6.098], [0.849, 2.626, 13.562], [10.433, 8.205, 8.497], [3.418, 7.817, 14.319], [6.619, 3.748, 10.134], [7.622, 9.087, 7.776], [9.218, 7.207, 10.635], [4.16, 0.255, 6.648], [5.475, 5.844, 8.672], [9.033, 0.865, 14.599], [4.175, 7.852, 7.254], [10.364, 5.351, 6.886], [8.543, 8.26, 6.723], [1.026, 4.237, 7.029], [5.192, 7.098, 12.065], [5.106, 5.804, 13.049], [4.233, 2.712, 5.504], [7.903, 1.854, 11.754], [5.255, 3.833, 6.12], [2.387, 8.299, 16.78], [7.386, 0.872, 24.233], [7.776, 2.58, 20.246], [7.389, 4.371, 24.243], [2.135, 0.869, 24.234], [0.846, 2.593, 18.678], [3.43, 9.612, 23.865], [6.217, 1.18, 16.817], [7.585, 6.193, 20.22], [10.156, 2.619, 22.474], [6.278, 4.466, 20.641], [3.609, 4.273, 20.402], [6.311, 2.72, 18.816], [9.827, 7.871, 24.286], [7.434, 6.118, 22.282], [4.982, 4.39, 18.896], [6.412, 5.895, 18.535], [7.431, 9.621, 22.276], [2.517, 6.164, 20.131], [1.072, 0.926, 20.624], [6.223, 9.756, 18.552], [6.357, 7.825, 20.654], [7.435, 2.628, 22.28], [3.5, 7.902, 20.121], [10.386, 4.575, 18.607], [2.183, 6.115, 22.282], [3.433, 2.615, 23.867], [7.387, 7.872, 24.235], [7.512, 9.528, 20.158], [8.874, 0.894, 20.483], [8.682, 9.618, 23.86], [4.903, 9.614, 22.474], [0.769, 0.869, 22.76], [8.683, 2.617, 23.864], [3.516, 0.652, 19.791], [8.683, 6.118, 23.867], [3.431, 6.113, 23.869], [0.768, 7.868, 22.761], [4.576, 7.865, 24.292], [5.243, 0.964, 18.78], [4.581, 4.364, 24.294], [5.636, 8.959, 15.382], [6.017, 7.866, 22.764], [0.999, 7.824, 20.661], [4.905, 6.116, 22.481], [10.257, 0.776, 18.958], [2.134, 7.865, 24.237], [0.772, 4.369, 22.764], [8.662, 1.999, 18.199], [2.408, 9.483, 20.239], [9.827, 0.866, 24.285], [10.154, 9.619, 22.468], [3.593, 5.768, 18.349], [4.575, 0.86, 24.287], [2.185, 2.625, 22.28], [1.004, 9.585, 18.775], [1.074, 4.412, 20.451], [6.24, 0.867, 20.582], [2.286, 6.18, 16.722], [6.022, 4.368, 22.768], [9.027, 6.221, 18.635], [2.337, 2.639, 20.098], [10.288, 8.068, 16.943], [4.907, 2.618, 22.48], [2.181, 9.616, 22.278], [9.83, 4.366, 24.287], [6.016, 0.866, 22.762], [8.878, 4.191, 20.062], [10.161, 7.941, 19.004], [2.138, 4.368, 24.242], [1.554, 7.213, 12.492], [10.155, 6.118, 22.478], [1.345, 6.406, 14.953], [8.764, 4.322, 17.082], [0.907, 9.354, 16.325], [8.317, 2.203, 15.279], [5.452, 3.15, 14.271], [7.751, 7.61, 16.872], [5.72, 0.597, 12.121], [1.04, 0.73, 16.863], [1.091, 6.334, 18.602], [8.797, 7.902, 20.486], [8.933, 9.651, 18.63], [3.688, 2.698, 18.254], [6.973, 5.787, 15.114], [0.161, 4.943, 11.986], [1.034, 9.003, 14.439], [7.216, 9.592, 16.531], [1.194, 4.443, 16.954], [3.791, 5.172, 15.717], [7.433, 2.646, 16.854], [2.104, 2.572, 16.628], [7.543, 5.843, 16.952], [5.328, 4.894, 14.711], [5.217, 8.52, 12.802], [4.326, 1.715, 13.178]]}, "run_times": ["melt and quench of 2 cells with the learned potential PET-MAD, 64 runs (168 atoms): 2,389 to 7,216 s each on 4 vCPUs (AMD EPYC, Intel Xeon).", "r²SCAN relaxation, 128 runs (168 atoms): 129 to 948 s each on 16 vCPUs (AMD EPYC, Intel Xeon).", "HSE06 single point, 4 runs (168 atoms): 418 to 875 s each on 16 vCPUs (AMD EPYC, Intel Xeon)."]}